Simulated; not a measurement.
{"formula": "CuSO4·H2O", "space_group": "P-1", "property": "dielectric response", "method": {"name": "r²SCAN finite displacements for the vibrations and the Born charges, by forces and Berry phases, and HSE06 perturbation theory for the electronic permittivity, at 0 K, in its magnetic order", "program": "dft", "known_error": "In our tests of this method on magnetic insulators in which HSE06 gave a value, most of them with a U, the electronic permittivity was typically 5% from the measured one (12 crystals, whose mean errors reached 10%), and the static one typically 7% (15, many measured at room temperature, whose mean errors reached 21%), but no tested crystal was molecular or hydrogen-bonded."}, "notes": ["Perturbation theory here doesn't take r²SCAN with spin, so the electronic permittivity is HSE06's, on the same structure.", "Harmonic stretches of bonds to H lie several per cent above the real ones.", "Any group that turns in the real crystal, and would add to the static permittivity, is held here in one orientation.", "The indices and the reflectance, at normal incidence, hold well below the gap and above the vibrations, and the polarisability is by Clausius and Mossotti's relation. A single permittivity is a mean over directions, and the single index and the reflectance follow from the mean electronic permittivity. The principal indices are listed lowest first, and the birefringence is their spread.", "Tensors have x along a and y in the plane of a and b, and a Born tensor is that of the atom at its site's listed position, with a row for each direction of the field. An element's sites are numbered in the structure's order.", "The listed frequencies are harmonic, at Γ and transverse, with each degenerate set given once. Stability away from Γ wasn't calculated.", "The remaining notes are on the crystal's structure and ground state.", "r²SCAN can choose the wrong magnetic order, or give one to a crystal that really has none."], "caution": "The crystal's structure or ground state is in some doubt; see the notes after the results.", "structure": {"cell": {"a": 5.002, "b": 5.213, "c": 7.647, "alpha": 110.36, "beta": 107.89, "gamma": 87.95}, "sites": [["Cu", "1a", 0, 0, 0], ["Cu", "1h", 0.5, 0.5, 0.5], ["H", "2i", 0.006, 0.451, 0.6746], ["H", "2i", 0.1915, 0.58, 0.2111], ["S", "2i", 0.3879, 0.0796, 0.7611], ["O", "2i", 0.1493, 0.4635, 0.2787], ["O", "2i", 0.254, 0.1778, 0.918], ["O", "2i", 0.2792, 0.211, 0.6156], ["O", "2i", 0.301, 0.8394, 0.1487], ["O", "2i", 0.338, 0.7768, 0.6746]], "relaxed_in": "r²SCAN", "starting_structure": "a measured one from the Crystallography Open Database"}, "values": {"static_permittivity": 6.01, "electronic_permittivity": 2.75, "ionic_permittivity": 3.26, "refractive_index": 1.66, "principal_refractive_indices": [1.612, 1.661, 1.701], "birefringence": 0.089, "reflectance_below_the_gap": 0.061, "electronic_polarisability_Å3_per_formula_unit": 7.8, "static_permittivity_tensor": [[5.75, -0.13, -0.24], [-0.13, 6.77, -0.28], [-0.24, -0.28, 5.5]], "electronic_permittivity_tensor": [[2.87, -0.07, -0.04], [-0.07, 2.71, -0.07], [-0.04, -0.07, 2.68]], "born_charges_e": [{"site": "Cu1", "mean": 2.19, "tensor": [[2.85, 0.07, 0.16], [-0.07, 1.68, -0.07], [-0.02, -0.44, 2.04]]}, {"site": "Cu2", "mean": 2.11, "tensor": [[1.86, -0.34, 0], [-0.26, 2.2, 0.05], [-0.16, -0.07, 2.26]]}, {"site": "H1", "mean": 0.63, "tensor": [[0.98, -0.23, -0.17], [-0.32, 0.62, 0.12], [0.08, -0.04, 0.3]]}, {"site": "H2", "mean": 0.67, "tensor": [[0.5, 0.27, -0.13], [0.37, 1.02, -0.22], [-0.22, -0.23, 0.48]]}, {"site": "S", "mean": 3.95, "tensor": [[4.3, -0.36, -0.62], [0.12, 3.76, -0.46], [0.39, 0.81, 3.79]]}, {"site": "O1", "mean": -1.09, "tensor": [[-1.16, 0.01, -0.06], [0.02, -1.07, 0.06], [-0.17, 0.19, -1.04]]}, {"site": "O2", "mean": -1.61, "tensor": [[-2.18, -0.04, 1.25], [-0.15, -1.0, 0.12], [0.81, -0.06, -1.66]]}, {"site": "O3", "mean": -1.56, "tensor": [[-1.36, 0.23, 0.02], [0.17, -1.9, 0.83], [-0.11, 0.55, -1.43]]}, {"site": "O4", "mean": -1.63, "tensor": [[-2.43, -0.07, -0.62], [-0.08, -1.21, 0.17], [-0.73, 0.07, -1.24]]}, {"site": "O5", "mean": -1.51, "tensor": [[-1.0, 0.32, 0.24], [0.04, -2.16, -0.61], [0.05, -1.02, -1.36]]}], "infrared_active_frequencies_cm-1": [95, 111, 130, 135, 179, 193, 242, 266, 291, 314, 343, 418, 435, 502, 537, 581, 613, 663, 860, 913, 988, 1044, 1085, 1160, 1646, 3319, 3454], "permittivity_that_each_adds": [0.17, 0.15, 0.73, 0.17, 0.11, 0.16, 0.12, 0.1, 0.37, 0.1, 0.06, 0.01, 0.02, 0.11, 0.03, 0.04, 0.04, 0.07, 0.12, 0.05, 0.06, 0.12, 0.18, 0.12, 0.02, 0.03, 0.02], "other_optical_frequencies_cm-1": [83, 115, 131, 160, 215, 249, 260, 282, 373, 409, 486, 522, 592, 607, 651, 872, 931, 985, 1033, 1112, 1183, 1654, 3322, 3454], "highest_polar_longitudinal_frequency_cm-1": 3491}, "measured": ["Measured: static permittivity 7 (at 1.6 MHz).", "Measured: static permittivity 7."], "ground_state": {"method": "r²SCAN", "program": "dft", "energy_above_hull_meV_per_atom": 0, "magnetic_order": "antiferromagnetic"}, "notes_on_the_results": {"notes": ["Of the 3.26 that the ions add to the mean permittivity, 0.73 comes from the vibration at 130 cm⁻¹ (kinetic energy 52% Cu and 42% O) and 0.37 from that at 291 cm⁻¹ (67% O and 22% Cu). The lowest vibration that adds 0.1 or more is at 95 cm⁻¹ (66% Cu and 32% O), and adds 0.17. The polar vibrations' mean frequency, weighted by what each adds and taken over inverse squares, is 179 cm⁻¹.", "The lowest optical vibration's kinetic energy is 85% O and 14% S, and the highest one's 94% H.", "The structure's symmetry forbids piezoelectricity.", "For comparison, the crystal was relaxed again and calculated wholly in PBEsol, with a U of 7 eV on Cu. Its volume there is 0.1% smaller. Its gap on the k-mesh is then 2.05 eV. That gives a mean electronic permittivity of 3.27 and a static one of 7.09, with the lowest vibration at 77 cm⁻¹. That relaxation, and any run in PBEsol with phonons or Berry phases, count in this record's times, but not in its values.", "The remaining notes are on the crystal's structure and ground state.", "Without a U, the gap in r²SCAN of a compound with moments on an open d shell can be several times too narrow."]}, "run_times": {"this_property": ["r²SCAN finite-difference Γ-point phonons with their ground state (36 atoms, 60 k-points, spin-polarised): 38 min on 16 vCPUs (AMD EPYC).", "r²SCAN single point with Berry-phase polarisation, 55 runs (36 atoms, 72 k-points, spin-polarised): 34 to 53 s each on 16 vCPUs, summing to 36 min.", "HSE06 single point (36 atoms, 18 k-points, spin-polarised): 47 s on 16 vCPUs (AMD EPYC).", "HSE06 DFPT permittivity and Born charges with their ground state (36 atoms, 18 k-points, further k-points of its own for the field's response, spin-polarised): 6.5 min on 32 vCPUs (AMD EPYC).", "PBEsol+U single point, 3 runs (36 atoms, spin-polarised): from 9 s (30 k-points) to 39 s (120 k-points) on 16 vCPUs (AMD EPYC), summing to 59 s.", "PBEsol+U search for the lowest filling of the orbitals (36 atoms, 8 k-points, spin-polarised, light settings): 14 s on 4 vCPUs (AMD EPYC).", "PBEsol+U relaxation (36 atoms, 30 k-points, spin-polarised, 11 steps): 31 s on 16 vCPUs (AMD EPYC).", "PBEsol+U single point with band energies, 2 runs (36 atoms, 120 k-points, spin-polarised): 21 s (bands at 16 k-points) and 56 s (bands at 115 k-points) on 16 vCPUs (AMD EPYC).", "PBEsol+U DFPT Γ-point phonons, permittivity and Born charges with their ground state (36 atoms, 60 k-points, further k-points of its own for the field's response, spin-polarised): 5.9 min on 16 vCPUs (AMD EPYC).", "Together these used 26 vCPU-hours."]}}